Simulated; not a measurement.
{"formula": "TlBe2F5", "space_group": "C2/c", "property": "effective masses", "method": {"name": "r²SCAN without spin–orbit coupling or phonons, as the bare bands' conductivity masses, averaged over each edge's carriers at 300 K", "program": "The DFT code and BoltzTraP2 26.3.1"}, "notes": ["A carrier's mass is the harmonic mean over directions.", "The distance to the next band is the least at one k-point, among the states within 0.1 eV of the edge.", "Spin–orbit coupling on its heavy atoms can change the masses markedly.", "Values are capped at 50 mₑ. A heavier mass is only rough, and the interpolation's noise can make it far too light.", "Coordinates of k are in the reciprocal axes of the conventional cell.", "The remaining notes are on the crystal's structure and ground state.", "Without spin–orbit coupling, the gap in r²SCAN of a halide of Tl or Pb is typically about 10% too narrow.", "With spin–orbit coupling a gap in r²SCAN is usually too narrow, so it needn't be nearer the real one than the gap without."], "caution": "Some of these results are doubtful; see the notes after them.", "values": {"electron_mass_mₑ": 0.74, "electron_masses_by_direction_mₑ": {"at 2° from c": 0.56, "across that direction": 0.88}, "electron_density_of_states_mass_mₑ": 0.75, "effective_density_of_conduction_states_at_300_K_per_cm3": 1.6e+19, "conduction_bottom_at": "Γ", "distance_to_the_next_conduction_band_eV": 0.71, "hole_mass_mₑ": 4.1, "hole_masses_by_direction_mₑ": {"along a": 2.4, "along b": 3.2, "along c": "over 50"}, "hole_density_of_states_mass_mₑ": 11, "effective_density_of_valence_states_at_300_K_per_cm3": 9.6e+20, "valence_top_at": "near k = (1, 0.33, 0)", "distance_to_the_next_valence_band_eV": 0.0}, "structure": {"cell": {"a": 8.053, "b": 4.634, "c": 12.253, "beta": 91.19}, "sites": [["Tl", "4a", 0, 0, 0], ["Be", "8f", 0.1675, 0.4791, 0.2034], ["F", "4e", 0, 0.5907, 0.25], ["F", "8f", 0.1701, 0.4948, 0.5815], ["F", "8f", 0.1892, 0.1564, 0.2398]], "relaxed_in": "r²SCAN", "starting_structure": "a calculated one from the Materials Project"}, "ground_state": {"method": "r²SCAN", "program": "dft", "energy_above_hull_meV_per_atom": 3, "magnetic_order": "none"}, "notes_on_the_results": {"notes": ["Holes, whose edge lies at a point near k = (1, 0.33, 0): 2.38 mₑ along a, 3.23 along b and 130 along c, with a harmonic mean of 4.07. Their density-of-states mass, with all bands and valleys, is 11.4 mₑ. At the edge's own wavevector, the next band lies 0.01 eV lower. Among the states within 0.1 eV of the edge, that vertical distance falls to zero.", "The remaining notes are on the crystal's structure and ground state.", "The crystal's relaxation began in space group P2/c with 32 atoms in the primitive cell, and ended within 0.03 Å of the higher symmetry of space group C2/c."], "on_the_method": {"known_error": "We have no test on bands as narrow as its holes', whose masses depend strongly on the functional, and whose real carriers often hop as small polarons."}}, "run_times": {"this_property": ["r²SCAN single point with band energies, 5 runs (16 atoms, 50 k-points): from 6 s (bands at 64 k-points) to 14 s (bands at 257 k-points) on 16 vCPUs (AMD EPYC), summing to 58 s.", "BoltzTraP2, band interpolation and Boltzmann transport (16 atoms, 4 bands, 576 irreducible k-points): 6 s on 4 vCPUs (Intel Xeon).", "Together these used 16 vCPU-minutes."]}}